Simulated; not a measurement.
{"formula": "Ca2Sb2O5", "space_group": "Pnma", "property": "relaxed structure and formation energy", "method": {"name": "r²SCAN", "program": "dft", "known_error": "On oxides and halides in our tests, it missed measured formation enthalpies by 0.07 eV per atom and volumes by 1% on average. Its competing phases and elements may have used any of our builds. Put on one zero, their energies agreed within 0.13 meV per atom in nine of ten, but about one magnetic run in fifty ended in another state."}, "notes": ["A learned potential took the relaxation's first steps, and DFT finished it. No distortion of lower symmetry was looked for, except any that an order of spins or orbitals brings, so the crystal may be unstable against one.", "The values with spin–orbit coupling rest on a further run, with no atom moved. All the others leave it out.", "The hull is built from a list of measured and predicted phases of these elements, in the same method. Most of those were relaxed by a learned potential and then loosely by DFT, which in a few left the potential's cell as it was.", "A label such as Ca1 counts that element's sites, in the structure's order.", "The formation energy is relative to fcc Ca, rhombohedral Sb and O₂ molecules.", "The gap in r²SCAN is typically 20 to 30% too narrow, by our tests."], "structure": {"cell": {"a": 14.02, "b": 5.799, "c": 7.245}, "sites": [["Ca", "4c", 0.0532, 0.25, 0.1239], ["Ca", "4c", 0.0635, 0.25, 0.6267], ["Sb", "4c", 0.3154, 0.25, 0.3706], ["Sb", "4c", 0.322, 0.25, 0.8841], ["O", "4c", 0.2667, 0.25, 0.6297], ["O", "8d", 0.0825, 0.5094, 0.3688], ["O", "8d", 0.0885, 0.5098, 0.881]], "relaxed_in": "r²SCAN", "before_relaxation": {"source": "a guess, made by putting other elements into another crystal's structure, and relaxing or resizing it with learned potentials", "space_group": "Pnma", "cell": {"a": 14.006, "b": 5.807, "c": 7.239}, "sites": [["Ca", "4c", 0.0528, 0.25, 0.1244], ["Ca", "4c", 0.0644, 0.25, 0.6275], ["Sb", "4c", 0.3147, 0.25, 0.3718], ["Sb", "4c", 0.3217, 0.25, 0.8857], ["O", "4c", 0.2656, 0.25, 0.6312], ["O", "8d", 0.0827, 0.509, 0.369], ["O", "8d", 0.0889, 0.5094, 0.8824]]}}, "values": {"formation_energy_eV_per_atom": -2.322, "energy_above_hull_meV_per_atom": 0, "cohesive_energy_eV_per_atom": 4.93, "band_gap_eV": 2.21, "gap_is_direct": false, "least_direct_gap_eV": 2.45, "density_g_per_cm3": 4.55, "volume_Å3_per_atom": 16.36, "magnetic_order": "none", "formation_energy_with_spin_orbit_eV_per_atom": -2.316, "band_gap_with_spin_orbit_eV": 2.21, "least_direct_gap_with_spin_orbit_eV": 2.45, "dimensions_of_bonding": 3, "is_polar": false, "nearest_neighbours_Å": {"Sb–O": 1.94, "Ca–O": 2.36}, "neighbours": {"Ca1": "6 O (2 at 2.36, 2 at 2.37 and 2 at 2.43 Å) [distorted CaO₆ trigonal prism]", "Ca2": "7 O (4 at 2.41, 2 at 2.48 and 1 at 2.85 Å)", "Sb1 and Sb2": "3 O at 1.94 to 2.00 Å [SbO₃ trigonal pyramid]", "O1": "2 Sb at 2.00 Å (137° apart) and 1 Ca at 2.85 Å", "O2 and O3": "1 Sb at 1.94 Å and 3 Ca at 2.36 to 2.48 Å"}, "shortest_distances_of_other_pairs_Å": {"Ca–Sb": 3.33, "Sb–Sb": 3.48, "Ca–Ca": 3.61}, "lowest_mixture_of_other_formulas": [{"formula": "Ca2Sb2O7", "space_group": "Imma", "share_of_atoms": 0.733, "formation_energy_eV_per_atom": -2.36, "structure_is_from": "the Materials Project"}, {"formula": "CaO", "space_group": "Fm-3m", "share_of_atoms": 0.178, "formation_energy_eV_per_atom": -3.219, "structure_is_from": "the Materials Project"}, {"formula": "Sb", "share_of_atoms": 0.089}], "energy_above_that_mixture_meV_per_atom": -20}, "notes_on_the_results": {"notes": ["Through its 6 O, Ca1 shares edges with 6 Ca and 1 Sb, and corners with 4 Sb. Through its 7 O, Ca2 shares edges with 6 Ca and 1 Sb, and corners with 6 Sb. Through its 3 O, each Sb shares an edge with 1 Ca, and corners with 5 Ca and 1 Sb (Sb–O–Sb 137°).", "Learned potentials relaxed some other structures of this formula and put them higher, and DFT didn't calculate them. The nearest is in space group Pbam, and is estimated to lie about 225 meV per atom higher.", "The relaxed crystal is itself among the listed phases, one built by analogy with a form of Ba₂Sb₂O₅.", "No moments survive from a start with parallel spins.", "The band gap is indirect, from Γ to a point near k = (0, 0.33, 0). The least direct gap lies at a point near k = (0, 0.26, 0). Here k is in the reciprocal axes of the conventional cell."]}, "run_times": {"relaxation_and_ground_state": ["The learned potential PET-MAD, first guess at the structure, which DFT may not use (36 atoms): 13 s on 4 vCPUs (AMD EPYC).", "r²SCAN single point, 2 runs (36 atoms): 16 s (18 k-points, spin-polarised) and 18 s (64 k-points) on 16 vCPUs (AMD EPYC).", "r²SCAN single point (36 atoms, 12 k-points): 21 s on 4 vCPUs (AMD EPYC).", "r²SCAN relaxation (36 atoms, 18 k-points, 5 steps): 15 s on 16 vCPUs (AMD EPYC).", "r²SCAN single point with band energies, 2 runs (36 atoms, 18 k-points): 18 s (bands at 24 k-points) and 26 s (bands at 37 k-points) on 16 vCPUs (AMD EPYC).", "r²SCAN+SOC single point with band energies (36 atoms, 12 k-points, bands at 14 k-points): 38 s on 16 vCPUs (AMD EPYC).", "Together these used 37 vCPU-minutes."]}}